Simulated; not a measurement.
{"formula": "Cd8Te7Se", "space_group": "F-43m", "property": "point defect", "of": {"defect": "interstitial H"}, "method": {"name": "r²SCAN+rVV10 supercell at one k-point, searched from several starting structures in PBEsol, corrected for its size, and set against HSE06's band edges, with the energies of the states that are stable or nearly so from a larger supercell of 128 atoms", "program": "VASP 6.6.1, with our DFT code for the band edges and the permittivity, and pydefect 0.10.1 for the correction", "known_error": "Hydrogen's levels were 0.07 eV from measured ones on average in eight semiconductors; formation energies were 0.5 eV off for Schottky and Frenkel pairs, nearly all in halides, and a like calculation of neutral oxygen vacancies was 0.8 eV off; those tests had no larger supercell."}, "notes": ["Charges from +1 to −1 were calculated, in a supercell of 64 atoms whose images lie 12.9 Å apart. There, at one mean-value k-point, away from Γ, VASP relaxed 18 defect structures with PBEsol, and then, with r²SCAN+rVV10, the best at each charge that the defect held. A relaxation stops, often at its first step in the second functional, once it is predicted to gain under 4 meV more in the first or 8 meV in the second, and that gain is counted. One that runs out of steps may have up to 50 meV left. The size correction (after Kumagai and Oba) uses a static permittivity of 10.5.", "H₂ is taken as no richer than at 1000 K and 1 bar, and all else is at 0 K.", "Only its likeliest places were calculated, so a lower one may have been missed. Only the nearest neighbours are listed, so longer bonds may be left out.", "The remaining notes are on the crystal's structure and ground state.", "Without spin–orbit coupling, a narrow gap in r²SCAN+rVV10 of a compound of Sb, Te, Hg or Tl can be too wide as well as too narrow.", "With spin–orbit coupling a gap in r²SCAN+rVV10 is usually too narrow, so it needn't be nearer the real one than the gap without."], "caution": "The crystal's structure or ground state is in some doubt; see the notes after the results.", "structure": {"cell": {"a": 12.931}, "sites": [["Cd", "16e", 0.1254, 0.1254, 0.1254], ["Cd", "16e", 0.6201, 0.6201, 0.6201], ["Te", "4a", 0, 0, 0], ["Te", "24g", 0.5011, 0.25, 0.25], ["Se", "4b", 0.5, 0.5, 0.5]], "relaxed_in": "r²SCAN+rVV10", "starting_structure": "an ordered model of a disordered alloy, made by putting other elements into a structure from the Materials Project or the Crystallography Open Database and relaxing it with the learned potential PET-OMat"}, "values": {"host_band_gap_eV": 1.4, "stable_charges": [1, -1], "transition_levels": [{"charges": "+1/-1", "above_valence_band_eV": 1.1, "below_conduction_band_eV": 0.29}], "formation_energy_with_fermi_level_at_valence_band_top_eV": {"+1": 0.97, "-1": 3.17}, "formation_energy_with_fermi_level_in_mid_gap_eV": 1.66, "growth_for_these_energies": {"favours_the_defect": "most", "chemical_potentials_from_elements_at_0_K_eV": {"H": -0.71}, "in_equilibrium_with": ["H₂ gas at 1000 K and 1 bar"]}}, "ground_state": {"method": "r²SCAN+rVV10", "program": "our DFT code", "energy_above_hull_meV_per_atom": 7, "magnetic_order": "none"}, "notes_on_the_results": {"notes": ["Aligned by the mean electrostatic potential, HSE06's valence-band top lies 0.22 eV below r²SCAN+rVV10's, and its conduction-band bottom 0.21 eV above r²SCAN+rVV10's, whose gap is 0.97 eV with the supercell's settings. These values leave out spin–orbit coupling, which narrows the ground state's gap by 0.25 eV. Unless it is said below, a deep level stays put while those edges move, so its depth changes by that edge's shift.", "With r²SCAN+rVV10, VASP also relaxed the states that are stable or nearly so in a larger supercell, of 128 atoms whose images lie 18.3 Å apart, and corrected them likewise. That changed their energies by +0.02 eV at +1, 0.00 eV at 0 and +0.02 eV at −1. The results include those changes, while the structures and any other state's energy are the first cell's. Counting from the valence-band top, the first cell alone gave (+1/−1) at 1.10 eV.", "The level (+1/−1) takes more than one electron at once (negative U), and there the charge 0 lies 0.28 eV higher by a hydrogen-like estimate.", "At a charge of +1, it has 1 Se at 1.48 Å, and one Cd atom has moved 0.9 Å away from it. At a charge of −1, it has 2 Cd at 1.93 Å.", "The remaining notes are on the crystal's structure and ground state.", "The ground state's band edges weren't searched for again with spin–orbit coupling, so its gap with that may be too wide."]}, "run_times": {"this_property": ["Our DFT code, r²SCAN single point, 2 runs (16 atoms): 13 s (16 k-points) and 24 s (4×4×4 k-mesh) on 4 vCPUs (AMD EPYC).", "Our DFT code, r²SCAN single point with band energies, 3 runs (16 atoms): from 15 s (16 k-points, bands at 2 k-points) to 37 s (16 k-points, bands at 22 k-points) on 4 vCPUs (AMD EPYC), summing to 67 s.", "Our DFT code, HSE06 single point with band energies (16 atoms, 3×3×3 k-mesh, bands at 1 k-point): 1.8 min on 16 vCPUs (AMD EPYC).", "Our DFT code, r²SCAN DFPT Γ-point phonons, permittivity and Born charges with their ground state (16 atoms, 4×4×4 k-mesh, 6×6×6 k-mesh for the density and further k-points of its own for the field's response): 3.1 min on 16 vCPUs (AMD EPYC).", "pydefect, finite-size charge corrections, 20 runs: 2 to 4 s each on 4 vCPUs, summing to 44 s.", "Its runs, timed or not, include those on the perfect crystal, and any on an element, but not those behind its hull of competing phases."]}}